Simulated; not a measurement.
{"formula": "GdPtGe", "space_group": "Pnma", "property": "relaxed structure and formation energy", "method": {"name": "r²SCAN", "program": "dft", "known_error": "On alloys and other crystals with few anions or none in our tests, it missed measured formation enthalpies by 0.05 eV per atom and volumes by 1.5% on average. Its competing phases and elements may have used one too. Put on one zero, their energies agreed within 0.13 meV per atom in nine of ten, but about one magnetic run in fifty ended in another state."}, "notes": ["A learned potential took the relaxation's first steps, and DFT finished it. No distortion of lower symmetry was looked for, except any that an order of spins or orbitals brings, so the crystal may be unstable against one.", "The values with spin–orbit coupling rest on a further run, with no atom moved and the spins started along c. All the others leave it out.", "The hull is built from a list of measured and predicted phases of these elements, in the same method. Most of those were relaxed by a learned potential and then loosely by DFT, which in a few left the potential's cell as it was.", "In our tests the cohesive energies of 22 transition metals missed by 0.4 eV per atom on average, and a compound carries its elements' errors in proportion.", "The states at the Fermi level are averaged over about 0.1 eV.", "The formation energy is relative to ferromagnetic hcp Gd, fcc Pt and diamond Ge.", "A real form can lie above another if it is made at high pressure or temperature. DFT can also misrank two forms, as r²SCAN puts rutile above anatase, and hcp Co above bcc.", "r²SCAN can choose the wrong magnetic order in a metal."], "caution": "Some of these results are doubtful; see the notes after them.", "values": {"formation_energy_eV_per_atom": -1.169, "energy_above_hull_meV_per_atom": 14, "cohesive_energy_eV_per_atom": 5.7, "band_gap_eV": 0.0, "states_at_fermi_level_per_eV_per_atom": 0.44, "unenhanced_sommerfeld_coefficient_mJ_per_K2_per_mol_of_atoms": 1.04, "density_g_per_cm3": 11.89, "volume_Å3_per_atom": 19.78, "magnetic_order": "antiferromagnetic", "kind_of_order_is_decided_in_this_method": false, "net_moment_μB_per_formula_unit": 0.0, "formation_energy_with_spin_orbit_eV_per_atom": -1.161, "band_gap_with_spin_orbit_eV": 0.0, "states_at_fermi_level_with_spin_orbit_per_eV_per_atom": 0.44, "dimensions_of_bonding": 3, "is_polar": false, "nearest_neighbours_Å": {"Pt–Ge": 2.56, "Gd–Pt": 3.02}, "neighbours": {"Gd": "6 Pt at 3.02 to 3.25 Å, 6 Ge at 3.03 to 3.22 Å and 4 Gd (2 at 3.63 and 2 at 3.81 Å)", "Pt": "4 Ge (2 at 2.56, 1 at 2.61 and 1 at 2.80 Å) and 6 Gd at 3.02 to 3.25 Å", "Ge": "4 Pt (2 at 2.56, 1 at 2.61 and 1 at 2.80 Å) and 6 Gd at 3.03 to 3.22 Å"}, "shortest_distances_of_other_pairs_Å": {"Ge–Ge": 3.72, "Pt–Pt": 3.86}, "lowest_mixture_of_other_formulas": [{"formula": "Gd2PtGe2", "space_group": "C2/m", "share_of_atoms": 0.556, "formation_energy_eV_per_atom": -1.071, "structure_is_from": "OQMD"}, {"formula": "GdPt2Ge", "space_group": "Pnma", "share_of_atoms": 0.444, "formation_energy_eV_per_atom": -1.06, "structure_is_by_analogy": true}], "energy_above_that_mixture_meV_per_atom": -104}, "structure": {"cell": {"a": 7.117, "b": 4.384, "c": 7.607}, "sites": [["Gd", "4c", 0.004, 0.25, 0.2045], ["Pt", "4c", 0.2956, 0.25, 0.916], ["Ge", "4c", 0.1888, 0.25, 0.5881]], "relaxed_in": "r²SCAN", "before_relaxation": {"source": "a calculated one from the Materials Project", "space_group": "Pnma", "cell": {"a": 7.112, "b": 4.389, "c": 7.605}, "sites": [["Gd", "4c", 0.0034, 0.25, 0.2048], ["Pt", "4c", 0.2952, 0.25, 0.9161], ["Ge", "4c", 0.1892, 0.25, 0.5871]]}}, "measured": ["The measured magnetic order is antiferromagnetic, at low temperature (quoted by Gupta and Suresh, arXiv:1408.3238, 2014).", "The measured Néel temperature is 12.5 K (quoted by Gupta and Suresh, arXiv:1408.3238, 2014).", "A real order can be non-collinear, or repeat over a longer distance than any of the few arrangements that are calculated."], "notes_on_the_results": {"notes": ["The crystal lies 14 meV per atom above another structure of this formula, one built by analogy with a form of SmPtGe, in space group Pmmn. That structure has a formation energy of −1.183 eV per atom and 19.8 Å³ per atom, and is listed with 24 atoms in its primitive cell. On its own mesh of k-points, that structure's gap is zero in r²SCAN.", "The relaxed crystal is itself among the listed phases, one from the Materials Project, and the Materials Project or the COD lists a sample in its space group.", "The magnetic order is undecided, since the lowest states are too close to rank with confidence."]}, "run_times": {"relaxation_and_ground_state": ["r²SCAN single point (12 atoms, 54 k-points, spin-polarised): 16 s on 4 vCPUs (AMD EPYC).", "r²SCAN single point, 16 runs (spin-polarised): from 12 s (12 atoms, 192 k-points, light settings) to 56 s (24 atoms, 192 k-points) on 16 vCPUs (AMD EPYC), summing to 8.2 min.", "r²SCAN relaxation, 2 runs (spin-polarised): 30 s (12 atoms, 168 k-points, 5 steps) and 89 s (24 atoms, 192 k-points, 4 steps) on 16 vCPUs (AMD EPYC).", "r²SCAN single point with band energies (24 atoms, 192 k-points, bands at 178 k-points, spin-polarised): 3.1 min on 16 vCPUs (AMD EPYC).", "r²SCAN single point with density of states (24 atoms, 54 k-points, 432-point k-mesh for the density of states, spin-polarised): 79 s on 16 vCPUs (AMD EPYC).", "r²SCAN+SOC single point with density of states (24 atoms, 54 k-points, 432-point k-mesh for the density of states): 41 min on 16 vCPUs (AMD EPYC).", "Together these used 15 vCPU-hours."]}}